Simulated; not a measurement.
{"material": "amorphous SiO₂/largely crystalline HfO₂ with an oxide layer of 75% Ga and 25% Te", "family": "dipole layers between amorphous silica and largely crystalline hafnia", "design": {"dopant": "Te", "codopant": "Ga", "share": 75}, "added_cations_1e14_per_cm2": {"Ga": 5.44, "Te": 1.81}, "method": "Learned potentials made this structure. NEP89 quenched the two films, and PET-MAD relaxed them, and then, with every mass set to 25 u, melted the middle of the stack at 5000 K, held it at 3200 K for 4.5 ps, cooled it to 1400 K in 9 ps and then to 100 K, and relaxed it. r²SCAN at 500 eV (PAW, Γ point, dipole correction) then relaxed it for up to 12 steps, towards 0.12 eV/Å. Atoms tagged 0 stayed where the potentials put them, and those tagged 2 moved as one body. The undoped stacks' and crystalline oxides' values were calculated beforehand in the DFT code, with the same PAW files. A threshold shift is the vacuum step of a blank, which is the same stack with a layer of HfO₂, less this stack's.", "check_against_measurements": "This method missed its check: for six elements, differences between mean shifts were 0.32 V off, where 0.25 was allowed and predicting no change gives 0.44. That supports a large change's direction, and not its size. The other quantities are unchecked. No measured shift was compared for Ga. No measured shift was compared for Te.", "limits": "There is no silicon channel, gate metal or fixed charge, and the layer was put at the interface by hand. The potentials have no explicit long-range electrostatics. PET-MAD's energies favour large dipoles more than r²SCAN's do, so it probably exaggerates differences between layers. The slab's free faces can set its gap. The melt's height is fixed by an assumed volume for each oxide, which the added thickness mostly repeats.", "note": "This is one small glass. Its step scatters from glass to glass by 0.6 to 1.2 V, depending on the layer, so only the mean of many is a prediction. A state's shares are as the DFT code divides it among the atoms, and another division would give other shares.", "zero_of_the_shifts": "The blank only adds HfO₂ to HfO₂, which should shift nothing, yet its vacuum step lies 0.26 ± 0.05 V from that of the stack with no layer, for an unknown cause. So the zero of these shifts is unsure by about that much, and those from the blank were mostly more negative than the measured ones. This layer's mean shift is negative from the blank and positive from the stack with no layer, so the calculation doesn't show which way it moves a threshold.", "threshold_shift_of_all_cells_V": {"mean": -0.071, "standard_error": 0.067, "cells": 128, "mean_from_the_stack_with_no_layer": 0.193}, "r2SCAN": {"vacuum_step_hafnia_less_silica_eV": -0.528, "slab_gap_eV": 3.595, "highest_filled_state_shares": {"O": 0.95, "Si": 0.0, "Hf": 0.05, "Te": 0.0, "Ga": 0.0}, "lowest_empty_state_shares": {"O": 0.47, "Si": 0.0, "Hf": 0.11, "Te": 0.39, "Ga": 0.03}, "threshold_shift_V": -0.617, "largest_force_left_eV_per_angstrom": 0.098, "dopants": {"Ga": {"effective_coordination_number": 4.1, "oxygen_bond_angstrom": 1.876, "share_of_its_oxygens_on_Si": 0.19, "share_of_its_oxygens_on_Hf": 0.62}, "Te": {"effective_coordination_number": 3.13, "oxygen_bond_angstrom": 1.925, "share_of_its_oxygens_on_Si": 0.17, "share_of_its_oxygens_on_Hf": 0.5}}, "Si_O_Si_bridges": 44, "oxygens_on_one_Si": 8, "O_O_bonds": 0}, "structure_from_the_learned_potentials": {"cell_angstrom": [10.5, 10.5, 29.0], "elements": "O O O O O O O O O Si O O Si Si O Si Si Si O O O O O O O Si O O O O O Si O O O O O O O O O O Si Si Si O Si O O O Si O O O Si Si O O Si Si Si O Si O Si Si O O Si O Si Si O Hf O O Hf Hf Hf O O Hf Hf O O O O Hf O O O O Hf Hf Hf Hf Hf O O O O Hf Hf O O O Hf O Hf O O O Hf Hf O O Hf O O Hf O Hf O O O Hf Hf O O O O O O Hf O O O O O O O O O O O O O O O O Te Ga O O Ga Te O O O Ga Ga O O Ga Ga", "tags": "011011101101010001010010001001110010000111001101111111010001000001001111211122121221111211221111112221122222122211212222221212211111221222121111111111111111111111111", "positions_angstrom": [[2.528, 2.356, 7.877], [2.634, 8.213, 11.004], [9.636, 0.461, 10.653], [9.384, 2.866, 5.604], [2.44, 2.617, 12.525], [9.18, 4.617, 12.745], [9.226, 9.711, 12.99], [5.701, 1.542, 8.262], [3.768, 2.374, 10.176], [2.485, 8.708, 9.452], [9.777, 0.232, 5.874], [9.379, 5.353, 9.993], [1.121, 2.605, 8.651], [9.369, 0.734, 12.229], [4.651, 5.591, 5.334], [5.046, 5.304, 8.489], [5.757, 1.38, 6.65], [10.253, 9.79, 9.719], [10.267, 6.33, 7.69], [7.748, 3.667, 10.906], [6.161, 8.542, 7.992], [0.676, 4.146, 8.494], [3.816, 9.256, 13.254], [8.3, 8.687, 6.322], [2.06, 7.514, 8.475], [2.782, 2.344, 6.258], [2.764, 0.292, 11.428], [6.246, 7.569, 5.549], [6.214, 5.723, 7.457], [10.113, 8.496, 10.731], [1.342, 9.868, 9.345], [8.483, 5.041, 11.324], [2.756, 3.814, 5.57], [6.211, 10.37, 6.175], [6.1, 1.786, 10.797], [10.495, 1.789, 7.81], [9.468, 9.701, 8.328], [2.093, 6.323, 6.165], [4.251, 1.66, 6.036], [3.986, 9.178, 9.084], [1.249, 2.166, 10.193], [6.042, 8.38, 10.691], [6.706, 8.83, 6.495], [8.045, 3.649, 6.191], [2.67, 9.36, 12.162], [6.244, 3.375, 13.044], [3.29, 5.213, 6.153], [8.865, 2.19, 14.951], [0.167, 1.41, 12.845], [4.78, 6.633, 9.367], [2.571, 1.848, 11.084], [5.503, 4.007, 9.329], [7.711, 10.389, 15.713], [7.472, 6.299, 11.549], [1.117, 7.121, 7.204], [6.988, 2.607, 11.866], [1.428, 1.684, 5.61], [7.371, 4.934, 5.362], [9.78, 4.975, 8.456], [1.394, 2.071, 13.692], [6.162, 5.963, 5.852], [6.855, 2.518, 6.214], [9.676, 9.382, 6.758], [8.59, 4.231, 7.631], [10.389, 1.69, 6.178], [5.279, 8.195, 9.28], [3.717, 4.89, 7.683], [0.492, 8.458, 6.512], [6.393, 7.433, 11.983], [8.004, 1.487, 12.465], [5.266, 2.41, 9.572], [10.282, 8.543, 12.34], [3.614, 9.156, 23.666], [3.477, 4.199, 18.008], [1.724, 3.064, 17.945], [3.553, 5.65, 19.915], [1.864, 2.755, 23.235], [1.865, 8.004, 23.233], [0.162, 4.331, 18.406], [7.116, 6.715, 23.602], [5.376, 5.238, 17.935], [3.614, 5.34, 22.135], [5.365, 8.003, 23.234], [4.221, 4.694, 14.374], [1.864, 5.554, 17.908], [6.924, 2.776, 19.097], [7.222, 4.147, 15.878], [0.118, 0.09, 22.134], [3.012, 9.572, 16.277], [1.921, 0.351, 18.204], [0.112, 3.905, 23.659], [5.363, 9.47, 21.846], [1.864, 1.792, 19.543], [5.436, 1.422, 19.523], [5.37, 6.475, 19.544], [9.375, 4.006, 14.595], [5.578, 3.301, 15.0], [7.064, 5.497, 19.858], [0.115, 6.716, 23.602], [3.616, 1.465, 23.608], [1.865, 4.219, 21.844], [3.481, 9.49, 18.31], [4.335, 10.213, 14.889], [8.867, 9.474, 21.842], [1.867, 1.493, 21.654], [8.868, 6.745, 21.647], [8.864, 2.753, 23.228], [0.116, 9.157, 23.659], [8.771, 1.69, 19.541], [7.112, 3.904, 23.655], [5.361, 1.491, 21.648], [7.116, 1.464, 23.599], [7.322, 4.416, 17.936], [0.162, 9.708, 18.31], [5.364, 6.742, 21.65], [5.395, 0.222, 17.792], [5.363, 2.754, 23.229], [8.864, 4.222, 21.84], [8.87, 1.494, 21.646], [0.114, 5.339, 22.133], [1.867, 6.741, 21.65], [7.115, 0.088, 22.133], [9.079, 2.886, 17.731], [3.615, 3.906, 23.661], [0.038, 0.299, 19.999], [7.114, 5.339, 22.133], [3.615, 0.088, 22.139], [1.953, 8.346, 18.958], [9.826, 8.002, 18.121], [2.399, 6.518, 13.566], [10.25, 5.681, 15.468], [3.784, 2.774, 19.452], [1.868, 9.468, 21.842], [8.866, 8.006, 23.23], [7.107, 0.415, 20.074], [3.614, 6.714, 23.605], [0.115, 1.464, 23.605], [5.362, 4.22, 21.839], [8.08, 7.802, 15.843], [7.115, 9.155, 23.658], [2.15, 0.828, 14.48], [0.334, 5.521, 19.996], [4.371, 3.208, 16.599], [5.039, 6.683, 12.538], [0.05, 2.831, 19.822], [0.055, 0.123, 16.421], [6.873, 8.426, 13.13], [5.007, 8.167, 18.61], [0.801, 3.326, 14.496], [9.012, 5.453, 17.718], [3.669, 5.399, 12.762], [7.953, 8.956, 14.427], [1.193, 9.206, 12.85], [5.263, 1.365, 14.7], [9.528, 6.989, 16.672], [6.829, 9.349, 17.158], [5.618, 8.947, 15.759], [0.636, 8.183, 15.486], [10.025, 7.169, 13.053], [1.812, 6.594, 19.581], [0.782, 6.762, 14.362], [8.771, 0.294, 18.081], [3.728, 0.205, 19.976], [9.048, 1.234, 16.433], [1.347, 9.872, 15.395]]}, "structure_after_r2SCAN": {"cell_angstrom": [10.5, 10.5, 29.0], "elements": "O O O O O O O O O Si O O Si Si O Si Si Si O O O O O O O Si O O O O O Si O O O O O O O O O O Si Si Si O Si O O O Si O O O Si Si O O Si Si Si O Si O Si Si O O Si O Si Si O Hf O O Hf Hf Hf O O Hf Hf O O O O Hf O O O O Hf Hf Hf Hf Hf O O O O Hf Hf O O O Hf O Hf O O O Hf Hf O O Hf O O Hf O Hf O O O Hf Hf O O O O O O Hf O O O O O O O O O O O O O O O O Te Ga O O Ga Te O O O Ga Ga O O Ga Ga", "tags": "011011101101010001010010001001110010000111001101111111010001000001001111211122121221111211221111112221122222122211212222221212211111221222121111111111111111111111111", "positions_angstrom": [[2.528, 2.356, 7.877], [2.674, 8.262, 10.969], [9.681, 0.507, 10.621], [9.384, 2.866, 5.604], [2.523, 2.697, 12.471], [9.256, 4.689, 12.739], [9.343, 9.779, 12.971], [5.701, 1.542, 8.262], [3.812, 2.415, 10.144], [2.495, 8.733, 9.42], [9.777, 0.232, 5.874], [9.426, 5.404, 9.983], [1.121, 2.605, 8.651], [9.456, 0.796, 12.208], [4.651, 5.591, 5.334], [5.046, 5.304, 8.489], [5.757, 1.38, 6.65], [10.282, 9.817, 9.707], [10.267, 6.33, 7.69], [7.835, 3.715, 10.872], [6.161, 8.542, 7.992], [0.676, 4.146, 8.494], [3.95, 9.278, 13.168], [8.3, 8.687, 6.322], [2.06, 7.514, 8.475], [2.782, 2.344, 6.258], [2.837, 0.338, 11.377], [6.246, 7.569, 5.549], [6.214, 5.723, 7.457], [10.2, 8.543, 10.744], [1.364, 9.9, 9.288], [8.55, 5.092, 11.326], [2.756, 3.814, 5.57], [6.211, 10.37, 6.175], [6.168, 1.819, 10.773], [10.495, 1.789, 7.81], [9.468, 9.701, 8.328], [2.093, 6.323, 6.165], [4.251, 1.66, 6.036], [3.998, 9.185, 9.037], [1.28, 2.187, 10.188], [6.053, 8.396, 10.676], [6.706, 8.83, 6.495], [8.045, 3.649, 6.191], [2.769, 9.412, 12.116], [6.299, 3.466, 12.954], [3.29, 5.213, 6.153], [9.003, 2.232, 14.835], [0.278, 1.467, 12.773], [4.78, 6.633, 9.37], [2.622, 1.894, 11.057], [5.55, 4.024, 9.318], [7.949, 10.464, 15.67], [7.551, 6.36, 11.537], [1.117, 7.121, 7.204], [7.07, 2.653, 11.818], [1.428, 1.684, 5.61], [7.371, 4.934, 5.362], [9.78, 4.975, 8.456], [1.497, 2.124, 13.65], [6.162, 5.963, 5.852], [6.855, 2.518, 6.214], [9.676, 9.382, 6.758], [8.59, 4.231, 7.631], [10.389, 1.69, 6.178], [5.279, 8.197, 9.278], [3.717, 4.89, 7.683], [0.492, 8.458, 6.512], [6.471, 7.489, 11.977], [8.081, 1.542, 12.43], [5.31, 2.43, 9.564], [10.393, 8.603, 12.354], [3.936, 9.345, 23.526], [3.801, 4.379, 17.939], [2.074, 3.24, 17.821], [3.875, 5.825, 19.772], [2.187, 2.944, 23.096], [2.187, 8.194, 23.093], [0.478, 4.498, 18.24], [7.438, 6.904, 23.462], [5.68, 5.476, 17.787], [3.936, 5.53, 21.995], [5.687, 8.193, 23.094], [4.388, 4.715, 14.423], [2.186, 5.731, 17.766], [7.251, 2.96, 18.977], [7.517, 4.292, 15.724], [0.44, 0.28, 21.995], [3.314, 9.684, 16.143], [2.212, 0.525, 18.048], [0.434, 4.095, 23.519], [5.685, 9.66, 21.706], [2.169, 1.96, 19.406], [5.749, 1.629, 19.396], [5.681, 6.67, 19.415], [9.48, 4.092, 14.604], [5.826, 3.35, 14.97], [7.362, 5.677, 19.713], [0.438, 6.906, 23.462], [3.938, 1.655, 23.468], [2.187, 4.409, 21.704], [3.773, 9.678, 18.182], [4.648, 10.206, 14.756], [9.189, 9.664, 21.702], [2.189, 1.682, 21.514], [9.19, 6.935, 21.508], [9.187, 2.942, 23.089], [0.438, 9.347, 23.52], [9.094, 1.863, 19.398], [7.434, 4.093, 23.515], [5.683, 1.681, 21.508], [7.438, 1.654, 23.459], [7.593, 4.603, 17.827], [0.469, 9.844, 18.201], [5.687, 6.932, 21.51], [5.724, 0.376, 17.662], [5.685, 2.943, 23.089], [9.186, 4.412, 21.701], [9.192, 1.684, 21.506], [0.436, 5.529, 21.994], [2.189, 6.931, 21.51], [7.437, 0.277, 21.993], [9.403, 3.03, 17.554], [3.937, 4.096, 23.521], [0.362, 0.481, 19.867], [7.436, 5.529, 21.994], [3.937, 0.278, 21.999], [2.283, 8.515, 18.832], [10.151, 8.136, 18.033], [2.498, 6.352, 13.309], [10.514, 5.706, 15.438], [4.085, 2.979, 19.392], [2.19, 9.658, 21.702], [9.188, 8.196, 23.09], [7.409, 0.604, 19.93], [3.936, 6.904, 23.466], [0.437, 1.654, 23.465], [5.684, 4.41, 21.699], [8.37, 7.859, 15.773], [7.437, 9.345, 23.519], [2.31, 0.887, 14.359], [0.655, 5.681, 19.846], [4.843, 3.265, 16.682], [5.165, 6.727, 12.613], [0.362, 3.01, 19.663], [0.31, 0.129, 16.266], [6.975, 8.542, 13.068], [5.314, 8.37, 18.503], [0.919, 3.357, 14.481], [9.284, 5.611, 17.641], [3.924, 5.307, 12.734], [8.055, 8.997, 14.404], [1.316, 9.26, 12.855], [5.46, 1.426, 14.63], [9.864, 7.129, 16.571], [7.09, 9.478, 17.144], [5.931, 8.992, 15.7], [1.011, 8.155, 15.428], [10.165, 7.236, 13.085], [2.112, 6.763, 19.435], [1.018, 6.741, 14.277], [9.089, 0.428, 17.981], [4.038, 0.4, 19.825], [9.333, 1.287, 16.296], [1.618, 9.882, 15.248]]}, "run_times": ["melt and quench of 2 cells with the learned potential PET-MAD, 64 runs (165 atoms): 2,039 to 6,008 s each on 4 vCPUs (AMD EPYC, Intel Xeon).", "r²SCAN relaxation, 128 runs (165 atoms): 120 to 684 s each on 16 vCPUs (AMD EPYC, Intel Xeon).", "HSE06 single point, 4 runs (165 atoms): 611 to 783 s each on 16 vCPUs (AMD EPYC)."]}